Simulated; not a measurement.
{"formula": "RbUS3", "space_group": "Pm-3m", "property": "band gap", "method": {"name": "HSE06, without phonons or spin–orbit coupling", "program": "dft", "known_error": "We have no test on such magnets, and in our tests on four magnetic dioxides of actinides HSE06 missed the measured gap by 0.3 eV on average."}, "notes": ["Whether the gap is direct is judged in the zone of the magnetic cell, which is twice as large as the crystal's primitive cell and folds its bands.", "HSE06 with spin–orbit coupling isn't set up here for magnets.", "Spin–orbit coupling, which is left out, splits a partly filled f shell, and may change this gap markedly.", "The remaining notes are on the crystal's structure and ground state.", "A partly filled 5f shell has several states in r²SCAN, and a calculation can end in one that is up to 0.1 eV per atom above the lowest, with another gap and another ranking of the magnetic orders.", "The ground state's moments on uranium are the spins alone, without the orbital moments that spin–orbit coupling brings. The real moments on uranium, and their order, may be quite different, or they may vanish.", "r²SCAN puts the filled 5f levels of uranium too high and the empty ones too low, so the real gap may be much wider than r²SCAN's.", "r²SCAN+rVV10 can choose the wrong magnetic order, or give one to a crystal that really has none."], "structure": {"cell": {"a": 5.185}, "sites": [["Rb", "1a", 0, 0, 0], ["U", "1b", 0.5, 0.5, 0.5], ["S", "3c", 0, 0.5, 0.5]], "relaxed_in": "r²SCAN+rVV10", "starting_structure": "a calculated one from the Alexandria database"}, "values": {"band_gap_eV": 1.58, "gap_type": "direct", "least_direct_gap_eV": 1.58, "band_gap_with_spin_orbit_eV": null}, "ground_state": {"method": "r²SCAN+rVV10", "program": "dft", "energy_above_hull_meV_per_atom": 0, "band_gap_eV": 1.01, "magnetic_order": "antiferromagnetic"}, "run_times": {"this_property": ["HSE06 single point with band energies, 2 runs (10 atoms, 3×3×3 k-mesh, bands at 3 k-points, spin-polarised): 1.7 to 3.0 min each on 16 vCPUs (Intel Xeon).", "PBEsol+U single point, 3 runs (10 atoms, 2×2×2 k-mesh, spin-polarised): 9 to 44 s each on 4 vCPUs (Intel Xeon), summing to 66 s.", "PBEsol+U search for the lowest filling of the orbitals (10 atoms, 2×2×2 k-mesh, spin-polarised, light settings): 3.4 min on 4 vCPUs (Intel Xeon).", "Together these used 94 vCPU-minutes."]}}